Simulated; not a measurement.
{"formula": "La(SeO4)F", "space_group": "C2/m", "property": "electric field gradients and quadrupole couplings", "method": {"name": "r²SCAN", "program": "dft", "known_error": "In our tests on 74 crystals, 83 quadrupole couplings of various elements lay typically 10% from the measured ones, and within 25% four times in five, though small ones can be far off."}, "notes": ["The gradients are for atoms at rest. Vzz is the tensor's principal value of largest size. A coupling is the size of eQVzz/h, for the isotope's tabulated quadrupole moment Q (Stone, IAEA, INDC(NDS)-0833, 2021). A site's number counts its element's sites in the structure's order.", "The remaining notes are on the crystal's structure and ground state.", "The gap in r²SCAN is typically 20 to 30% too narrow, by our tests."], "caution": "Some of these results are doubtful; see the notes after them.", "structure": {"cell": {"a": 9.522, "b": 7.518, "c": 6.933, "beta": 105.54}, "sites": [["La", "4i", 0.2081, 0, 0.1304], ["Se", "4i", 0.3503, 0, 0.726], ["O", "4i", 0.2475, 0, 0.4979], ["O", "4i", 0.4774, 0, 0.2639], ["O", "8j", 0.1898, 0.3291, 0.1462], ["F", "4i", 0.0257, 0, 0.827]], "relaxed_in": "r²SCAN", "starting_structure": "a calculated one from the Alexandria database"}, "values": {"sites": {"La": {"Vzz_1e21_V_per_m2": -8.29, "asymmetry": 0.77, "Vzz_axis": "towards a neighbouring O", "isotope": "139La", "quadrupole_coupling_size_MHz": 41.3, "highest_NQR_line_MHz": 8.29}, "Se": {"Vzz_1e21_V_per_m2": 3.57, "asymmetry": 0.99}, "O1": {"Vzz_1e21_V_per_m2": 17.8, "asymmetry": 0.12, "isotope": "17O", "quadrupole_coupling_size_MHz": 11.0, "highest_NQR_line_MHz": 3.3}, "O2": {"Vzz_1e21_V_per_m2": 17.7, "asymmetry": 0.1, "isotope": "17O", "quadrupole_coupling_size_MHz": 11.0, "highest_NQR_line_MHz": 3.28}, "O3": {"Vzz_1e21_V_per_m2": 16.8, "asymmetry": 0.16, "isotope": "17O", "quadrupole_coupling_size_MHz": 10.4, "highest_NQR_line_MHz": 3.1}, "F": {"Vzz_1e21_V_per_m2": 2.12, "asymmetry": 0.62}}}, "ground_state": {"method": "r²SCAN", "program": "dft", "energy_above_hull_meV_per_atom": 17, "magnetic_order": "none"}, "notes_on_the_results": {"notes": ["Where the asymmetry is near 1, Vzz's sign and axis say little."]}, "run_times": {"this_property": ["r²SCAN single point with electric field gradients (14 atoms, 180 k-points): 10 s on 16 vCPUs (AMD EPYC)."]}}